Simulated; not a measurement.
{"property": "hyperfine couplings of a paramagnetic defect, as ESR and ENDOR would see them", "host": "rutile GeO₂", "formula": "GeO2", "defect": "Ga on a site of Ge next to Ga on a site of Ge", "symbol": "Ga_Ge–Ga_Ge", "charge": 0, "spin_S": "1", "method": "Every coupling is calculated by DFT, and not measured, in the plane-wave PAW program VASP 6.6.1 (a patched build), with the tensors as in Szász, Hornos, Marsman and Gali (Phys. Rev. B 88, 075202). Each is under its method's name: the screened hybrid HSE06; DD-PBE0, an unscreened hybrid with a share of 1/ε∞ = 0.249 of exact exchange (with ε∞ from r²SCAN in our DFT code); the meta-GGA r²SCAN; or the GGA PBEsol. With less exact exchange a trapped carrier tends to spread further. The cell has 144 sites, on r²SCAN's lattice from our DFT code, with the Γ point alone, a cutoff of 405 eV and the PAW files Ga_d_GW, Ge_d_GW and O. The starting structure and the spin came from an earlier search over sites, shapes and spins, in r²SCAN and HSE06 in our DFT code. HSE06 relaxed it at that spin, aiming at forces under 0.05 eV/Å. Each method was then made self-consistent at that one structure and spin, from HSE06's orbitals. The contact term includes VASP's perturbative term for the core's polarisation at O, which VASP finds with a GGA's potential in every method. It leaves out the frozen core's polarisation at Ga and Ge. No zero-field splitting is given, since this method can't give one for spins on heavier atoms or on separate anions. The calculation is scalar-relativistic, with no spin–orbit coupling, and so has no g shift and no orbital term. It has no vibrations either. Nuclear spins, moments and abundances are from EasySpin's table, after Stone (IAEA INDC(NDS)-0658 and 0650).", "lab_check": "For nuclei other than transition-metal guests' own, the method passed its check against 73 measured couplings of 45 centres: HSE06's median error in a coupling's size was 7%, with 65 within 30%. DD-PBE0's was 7%, r²SCAN's 10% and PBEsol's 19%. HSE06's median error in 16 measured quadrupole couplings' sizes was 8%, and 58 of 71 centres had the point group of their source's model. Signs weren't checked, and many of the measured values were read from abstracts or from others' tables. Another 8 measured centres have no finished calculation.", "known_error": "In tests in HSE06 on a few centres, the largest coupling of the atom with the most spin changed by up to 7% in a cell twice as large (5 centres, in SiC, AlN, Si₃N₄ and HfO₂), by up to 3% with a higher cutoff and finer grids (9 centres), and by under 1% when relaxed further (10). In the first two of those tests, weaker couplings changed by up to 11% and 6%. All of those were at the Γ point. For five more centres in smaller cells of InGaZnO₄, In₂O₃ and ZnO, three of them at a mean-value point, the higher cutoff and finer grids changed none by over 4%. In narrower gaps the spin reaches further, and the errors are larger: for Se⁺ in Si, in PBEsol, 512 sites on a mesh changed the nearest Si's coupling by about 20%, and a weaker one by over a factor of two. Each PAW file was tested on a few small radicals or free ions, against all-electron X2C in PySCF in the same functional, with the coupling's operator by our own code. Each isotope below has VASP's error in a for the worst test with s-like spin, and for the worst with pure p or d spin, whose a comes from polarisation alone, where there was such a test. Those errors are percentages of the all-electron HSE06 value, and a positive one lies on the side away from zero. With p or d spin, much of r²SCAN's and PBEsol's difference from HSE06 in a is this error in the core's treatment, so b and the atoms' spins compare the functionals more fairly. The field gradients weren't tested in that way. Quadrupole couplings of B, Zn, Ga, Ge and In may be somewhat off. Searching 61 defects again, with three times the random moves, found a lower state at 7 of their 183 stable charges (4%).", "definitions": "Couplings are for H = S·A·I, with the state's whole spin S, and include the sign of the isotope's magnetic moment. The isotropic part a is the contact term. The axial part b is half of the dipolar principal value of largest size, so an axial tensor has a + 2b along its axis and a − b across it. At g = 2, 28.0 MHz splits a line by 1 mT. Vzz is the electric field gradient's principal value of largest size, and η is |Vxx − Vyy|/|Vzz|. In the methods other than HSE06, b and Vzz are from the principal values whose axes lie nearest to HSE06's. An atom's spin is the net spin, in electrons, of all the space that is nearer to it than to any other atom, so a vacancy's is shared among its neighbours. The parts by angular momentum are those within its PAW sphere, which misses much of a diffuse orbital and can take in some of a neighbour's. Places are in Å from the defect's middle. They and the axes are in the Cartesian frame of the primitive cell below. A small v is a vacancy.", "notes": ["In PBEsol a level is partly filled, or a filled one lies above an empty one, so there the state isn't a gapped ground state at this spin."], "structure_in_HSE06": {"in_words": "One Ga lies on a 6-fold site of Ge, with 6 O at 1.87 to 2.08 Å. One Ga lies on a 6-fold site of Ge, with 6 O at 1.89 to 2.06 Å. Those two atoms are 3.73 Å apart.", "atoms_as_element_x_y_z_spin": ["Ga -1.22 1.22 -0.72 -0.01", "Ga 1.22 -1.22 0.72 -0.01", "O -1.96 1.96 -2.25 0.00", "O -1.98 1.98 0.81 0.00", "O 2.55 -2.55 0.71 0.00", "O 0.25 -1.99 2.20 0.02", "O 1.99 -0.25 2.20 0.02", "O -2.42 -0.30 -0.72 0.03", "O 0.30 2.42 -0.72 0.03", "O 0.25 -1.97 -0.79 0.03", "O 1.98 -0.25 -0.79 0.03", "O -0.24 0.24 0.78 0.86", "O -0.20 0.20 -2.22 0.83"]}, "spin_on_all_atoms_by_element": {"HSE06": {"Ga": -0.02, "Ge": -0.03, "O": 2.05}, "DD-PBE0": {"Ga": -0.02, "Ge": -0.03, "O": 2.05}, "r²SCAN": {"Ga": -0.02, "Ge": -0.05, "O": 2.07}, "PBEsol": {"Ga": -0.01, "Ge": -0.05, "O": 2.06}}, "isotopes": {"⁶⁹Ga": {"I": "3/2", "γ/2π_MHz/T": 10.248, "Q_barn": 0.171, "natural_abundance_percent": 60.108, "tests_on_radicals": {"with s-like spin": {"all_electron_a_in_HSE06_MHz": 1783, "VASP's_error_percent": {"HSE06": -1, "r²SCAN": -3, "PBEsol": 0}}, "with pure p spin": {"all_electron_a_in_HSE06_MHz": -310, "VASP's_error_percent": {"HSE06": 22, "r²SCAN": 31, "PBEsol": 5}}, "VASP's_error_in_b_in_HSE06_percent": -2}}, "¹⁷O": {"I": "5/2", "γ/2π_MHz/T": -5.774, "Q_barn": -0.0256, "natural_abundance_percent": 0.038, "tests_on_radicals": {"with s-like spin": {"all_electron_a_in_HSE06_MHz": -275, "VASP's_error_percent": {"HSE06": 3, "r²SCAN": 15, "PBEsol": 6}}, "with pure p spin": {"all_electron_a_in_HSE06_MHz": -58.8, "VASP's_error_percent": {"HSE06": 5, "r²SCAN": 69, "PBEsol": 19}}, "VASP's_error_in_b_in_HSE06_percent": 2}}, "⁷³Ge": {"I": "9/2", "γ/2π_MHz/T": -1.49, "Q_barn": -0.19, "natural_abundance_percent": 7.73, "tests_on_radicals": {"with s-like spin": {"all_electron_a_in_HSE06_MHz": -209, "VASP's_error_percent": {"HSE06": -3, "r²SCAN": -4, "PBEsol": 0}}, "with pure p spin": {"all_electron_a_in_HSE06_MHz": -60.2, "VASP's_error_percent": {"HSE06": -12, "r²SCAN": -18, "PBEsol": 1}}, "VASP's_error_in_b_in_HSE06_percent": -1}}}, "about_the_shells": "No symmetry was imposed on the runs. The approximate point group has those of the crystal's operations that keep the nearby atoms within 0.07 Å (0.2 Å in a flexible network, if its bonds match), and the main spins and their couplings within 15%, in HSE06 or on a mesh if one was run. Spins and tensors are averaged over it, since the supercell and its k-point often have less symmetry than the defect. Where they split like nuclei by more than that, the group found is too low. A shell is the nuclei of one element that lie about as far from the defect's middle and whose principal values match within about 5% of the largest, by symmetry or by chance. Its values are their mean, and its place, neighbours and axis are those of one of them. Only the defect's own atoms, those with the most spin and the most strongly coupled are given, and none that lies nearly as close to the defect's image in the next cell. The values are for one frozen structure, whose spin can be gathered on fewer atoms than ESR finds. A real centre that hops or tunnels between like distortions shows their average, and one on another of the host's sites may differ.", "approximate_point_group": "Cs", "shells": [{"nucleus": "⁶⁹Ga", "count": 1, "role": "the defect's own", "place_Å": "-1.22 1.22 -0.72", "from_the_nearest_atom_with_the_most_spin_Å": 2.04, "neighbours": "6 O at 1.87 to 2.08 Å", "spin_on_each_atom": {"HSE06": -0.011, "DD-PBE0": -0.011, "r²SCAN": -0.011, "PBEsol": -0.007}, "spin_in_its_sphere_in_HSE06": {"s": -0.005, "p": -0.01, "d": -0.002}, "isotropic_a_MHz": {"HSE06": -36.4, "DD-PBE0": -36.2, "r²SCAN": -34.9, "PBEsol": -31.2}, "axial_b_MHz": {"HSE06": -0.79, "DD-PBE0": -0.79, "r²SCAN": -0.69, "PBEsol": -0.46}, "principal_values_in_HSE06_MHz": [-38.0, -36.1, -35.2], "axis_of_b_in_HSE06": "-0.71 0.71 -0.03", "quadrupole_coupling_eQVzz/h_MHz": {"HSE06": 20.0, "DD-PBE0": 20.1, "r²SCAN": 16.8, "PBEsol": 14.7}, "η_in_HSE06": 0.62}, {"nucleus": "⁶⁹Ga", "count": 1, "role": "the defect's own", "place_Å": "1.22 -1.22 0.72", "from_the_nearest_atom_with_the_most_spin_Å": 2.06, "neighbours": "6 O at 1.89 to 2.06 Å", "spin_on_each_atom": {"HSE06": -0.006, "DD-PBE0": -0.006, "r²SCAN": -0.007, "PBEsol": -0.005}, "spin_in_its_sphere_in_HSE06": {"s": -0.002, "p": -0.005, "d": -0.001}, "isotropic_a_MHz": {"HSE06": -19.1, "DD-PBE0": -18.9, "r²SCAN": -21.9, "PBEsol": -20.3}, "axial_b_MHz": {"HSE06": 0.18, "DD-PBE0": 0.18, "r²SCAN": 0.24, "PBEsol": 0.19}, "principal_values_in_HSE06_MHz": [-19.3, -19.2, -18.7], "axis_of_b_in_HSE06": "0.22 -0.22 0.95", "quadrupole_coupling_eQVzz/h_MHz": {"HSE06": -14.6, "DD-PBE0": -14.7, "r²SCAN": -13.1, "PBEsol": -11.9}, "η_in_HSE06": 0.39}, {"nucleus": "¹⁷O", "count": 1, "role": "the one with the most spin in HSE06", "place_Å": "-0.24 0.24 0.78", "neighbours": "1 Ge at 1.93 Å and 2 Ga at 2.04 to 2.06 Å", "spin_on_each_atom": {"HSE06": 0.858, "DD-PBE0": 0.859, "r²SCAN": 0.715, "PBEsol": 0.498}, "spin_in_its_sphere_in_HSE06": {"s": 0.013, "p": 0.694}, "isotropic_a_MHz": {"HSE06": -26.8, "DD-PBE0": -26.7, "r²SCAN": -44.1, "PBEsol": -9.69}, "core's_part_of_a_in_HSE06_MHz": 55.4, "axial_b_MHz": {"HSE06": -64.9, "DD-PBE0": -65.0, "r²SCAN": -54.7, "PBEsol": -36.9}, "principal_values_in_HSE06_MHz": [-157, 38.6, 37.5], "axis_of_b_in_HSE06": "0.71 0.71 0.00", "quadrupole_coupling_eQVzz/h_MHz": {"HSE06": -12.6, "DD-PBE0": -12.7, "r²SCAN": -9.39, "PBEsol": -3.95}, "η_in_HSE06": 0.27}, {"nucleus": "¹⁷O", "count": 1, "place_Å": "-0.20 0.20 -2.22", "from_the_nearest_atom_with_the_most_spin_Å": 3.0, "neighbours": "2 Ge at 1.96 to 2.02 Å and 1 Ga at 2.08 Å", "spin_on_each_atom": {"HSE06": 0.83, "DD-PBE0": 0.832, "r²SCAN": 0.58, "PBEsol": 0.435}, "spin_in_its_sphere_in_HSE06": {"s": 0.013, "p": 0.676}, "isotropic_a_MHz": {"HSE06": -27.3, "DD-PBE0": -27.0, "r²SCAN": -34.9, "PBEsol": -8.74}, "core's_part_of_a_in_HSE06_MHz": 54.2, "axial_b_MHz": {"HSE06": -63.1, "DD-PBE0": -63.4, "r²SCAN": -44.5, "PBEsol": -32.4}, "principal_values_in_HSE06_MHz": [-154, 36.3, 35.5], "axis_of_b_in_HSE06": "0.71 0.71 0.00", "quadrupole_coupling_eQVzz/h_MHz": {"HSE06": -11.7, "DD-PBE0": -11.8, "r²SCAN": -5.82, "PBEsol": -2.16}, "η_in_HSE06": 0.35}, {"nucleus": "¹⁷O", "count": 2, "place_Å": "0.28 2.41 2.14", "from_the_nearest_atom_with_the_most_spin_Å": 2.61, "neighbours": "3 Ge at 1.89 to 1.90 Å", "spin_on_each_atom": {"HSE06": 0.029, "DD-PBE0": 0.029, "r²SCAN": 0.041, "PBEsol": 0.045}, "spin_in_its_sphere_in_HSE06": {"s": 0.001, "p": 0.026}, "isotropic_a_MHz": {"HSE06": -2.38, "DD-PBE0": -2.37, "r²SCAN": -3.08, "PBEsol": -1.43}, "core's_part_of_a_in_HSE06_MHz": 2.19, "axial_b_MHz": {"HSE06": -2.83, "DD-PBE0": -2.82, "r²SCAN": -3.75, "PBEsol": -3.61}, "principal_values_in_HSE06_MHz": [-8.04, 0.6, 0.31], "axis_of_b_in_HSE06": "-0.12 0.91 0.39", "quadrupole_coupling_eQVzz/h_MHz": {"HSE06": 7.76, "DD-PBE0": 7.75, "r²SCAN": 7.25, "PBEsol": 7.02}, "η_in_HSE06": 0.15}, {"nucleus": "¹⁷O", "count": 2, "place_Å": "0.28 2.40 -3.58", "from_the_nearest_atom_with_the_most_spin_Å": 4.9, "neighbours": "3 Ge at 1.89 to 1.90 Å", "spin_on_each_atom": {"HSE06": 0.029, "DD-PBE0": 0.029, "r²SCAN": 0.043, "PBEsol": 0.043}, "spin_in_its_sphere_in_HSE06": {"s": 0.001, "p": 0.027}, "isotropic_a_MHz": {"HSE06": -2.22, "DD-PBE0": -2.21, "r²SCAN": -2.82, "PBEsol": -1.31}, "core's_part_of_a_in_HSE06_MHz": 2.27, "axial_b_MHz": {"HSE06": -2.9, "DD-PBE0": -2.88, "r²SCAN": -3.81, "PBEsol": -3.47}, "principal_values_in_HSE06_MHz": [-8.02, 0.83, 0.54], "axis_of_b_in_HSE06": "-0.16 0.91 -0.37", "quadrupole_coupling_eQVzz/h_MHz": {"HSE06": 7.72, "DD-PBE0": 7.71, "r²SCAN": 7.11, "PBEsol": 7.03}, "η_in_HSE06": 0.17}, {"nucleus": "¹⁷O", "count": 2, "place_Å": "-2.42 -0.30 -0.72", "from_the_nearest_atom_with_the_most_spin_Å": 2.71, "neighbours": "2 Ge at 1.86 to 1.87 Å and 1 Ga at 1.94 Å", "spin_on_each_atom": {"HSE06": 0.031, "DD-PBE0": 0.031, "r²SCAN": 0.04, "PBEsol": 0.042}, "spin_in_its_sphere_in_HSE06": {"s": 0.001, "p": 0.029}, "isotropic_a_MHz": {"HSE06": -1.9, "DD-PBE0": -1.9, "r²SCAN": -1.82, "PBEsol": -0.6}, "core's_part_of_a_in_HSE06_MHz": 2.39, "axial_b_MHz": {"HSE06": -2.35, "DD-PBE0": -2.34, "r²SCAN": -2.88, "PBEsol": -2.81}, "principal_values_in_HSE06_MHz": [-6.61, 1.43, -0.54], "axis_of_b_in_HSE06": "0.99 -0.10 0.02", "quadrupole_coupling_eQVzz/h_MHz": {"HSE06": 7.27, "DD-PBE0": 7.26, "r²SCAN": 6.82, "PBEsol": 6.73}, "η_in_HSE06": 0.15}, {"nucleus": "⁷³Ge", "count": 1, "place_Å": "-1.14 1.14 2.23", "from_the_nearest_atom_with_the_most_spin_Å": 1.93, "neighbours": "6 O at 1.82 to 1.93 Å", "spin_on_each_atom": {"HSE06": -0.009, "DD-PBE0": -0.008, "r²SCAN": -0.009, "PBEsol": -0.007}, "spin_in_its_sphere_in_HSE06": {"s": -0.003, "p": -0.008, "d": -0.002}, "isotropic_a_MHz": {"HSE06": 4.72, "DD-PBE0": 4.66, "r²SCAN": 5.02, "PBEsol": 4.92}, "axial_b_MHz": {"HSE06": 0.14, "DD-PBE0": 0.14, "r²SCAN": 0.15, "PBEsol": 0.09}, "principal_values_in_HSE06_MHz": [5.01, 4.69, 4.46], "axis_of_b_in_HSE06": "-0.56 0.56 0.61", "quadrupole_coupling_eQVzz/h_MHz": {"HSE06": 19.2, "DD-PBE0": 19.2, "r²SCAN": 17.4, "PBEsol": 17.4}, "η_in_HSE06": 0.56}], "agreement_between_methods": {"about": "Each is against HSE06. The overlap is 1 − Σ|s − s′|/Σ(|s| + |s′|) over all atoms, and is 1 where their spins are the same. The counts and the mean are over the shells above that have a principal value of 5 MHz or more in HSE06, and the mean is of the changes' sizes, in the principal value whose axis lies nearest to that of HSE06's largest. DD-PBE0 has nearly HSE06's share of exact exchange in this host, so their agreement is little test.", "DD-PBE0": {"overlap_of_the_atoms'_spins": 1.0, "shells_with_the_same_sign_of_a": "8 of 8", "same_strongest_shell": true, "mean_change_in_the_largest_principal_value_percent": 1}, "r²SCAN": {"overlap_of_the_atoms'_spins": 0.81, "shells_with_the_same_sign_of_a": "8 of 8", "same_strongest_shell": true, "mean_change_in_the_largest_principal_value_percent": 16}, "PBEsol": {"overlap_of_the_atoms'_spins": 0.63, "shells_with_the_same_sign_of_a": "8 of 8", "same_strongest_shell": true, "mean_change_in_the_largest_principal_value_percent": 18}}, "host_crystal": {"space_group": "P4_2/mnm", "primitive_cell_Å": ["0.0000 0.0000 2.8701", "4.4116 0.0000 0.0000", "0.0000 4.4116 0.0000"], "supercell_matrix": [[3, 0, 2], [-3, 2, 0], [-3, 0, 2]], "nearest_image_Å": 12.3}, "run_times": ["a rough start in PBEsol or PBEsol+U, an HSE06 relaxation, and the couplings in HSE06 and then in the three other methods, in VASP (144 atoms): 3,933 s on 16 vCPUs (Intel Xeon)."]}